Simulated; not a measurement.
{"formula": "PdAuIn2", "space_group": "P-3m1", "property": "orbital make-up of the electronic states", "method": {"name": "r²SCAN, with Löwdin's projections of the states", "program": "our DFT code", "known_error": "In our tests on 61 crystals, our DFT code and VASP agreed within 0.05 eV on a centre and 1 point on a share nine times in ten, but another choice of orbitals often changes a share by 10 to 60% of itself, and typically moves a centre by 0.1 eV, or by 0.3 for an early metal's d and 0.7 for a metal's p."}, "notes": ["Our DFT code projects the states on free atoms' orbitals, made orthogonal by Löwdin's method, and our own script averages over energy, so counts and shares are approximate.", "A shell's centre is the mean energy of the middle 80% of its filled states, over all its element's atoms, and its marks are the means around their 10% and 90% points. Its count includes its share of the bonds, so a formally empty shell has one too.", "Energies are from the Fermi level, and states are counted down to −12 eV, or −17 for In 5s and In 5p. A shell may have gaps between its marks, so its centre is a mean and needn't be a level. Weight in a distant band can pull a mark far out, and the centre too.", "Densities of states are of both spins, and are converged to about 5%, except beside narrow peaks and in dips. Those at the Fermi level are averaged over about 0.1 eV, so beside a steep edge they take in its tail.", "The rest of the states lies in shells that aren't named, such as most elements' outer s, or in no orbital, as between the atoms. Most metals' empty p shells aren't projected on, so their neighbours' counts and shares take in part of that weight.", "These states are calculated without spin–orbit coupling, which would split Au 5d and In 5p."], "structure": {"cell": {"a": 4.233, "c": 5.484}, "sites": [["Pd", "1a", 0, 0, 0], ["Au", "1b", 0, 0, 0.5], ["In", "2d", "1/3", "2/3", 0.2332]], "relaxed_in": "r²SCAN", "starting_structure": "a calculated one, made by putting other elements into a structure from the Materials Project or the Crystallography Open Database and relaxing it with the learned potential PET-OMat"}, "values": {"filled_shells": {"Pd 4d": {"electrons_per_atom": 9.3, "centre_eV": -3.31, "lower_mark_eV": -5.2, "upper_mark_eV": -2.3}, "Au 5d": {"electrons_per_atom": 9.6, "centre_eV": -5.06, "lower_mark_eV": -6.2, "upper_mark_eV": -3.5}, "In 5s": {"electrons_per_atom": 1.3, "centre_eV": -5.36, "lower_mark_eV": -8.0, "upper_mark_eV": -1.2}, "In 5p": {"electrons_per_atom": 1.9, "centre_eV": -3.38, "lower_mark_eV": -7.1, "upper_mark_eV": -0.4}}, "states_at_the_fermi_level_per_eV_per_atom": 0.39, "mean_states_per_eV_per_atom_in_ranges_from_the_fermi_level": {"−1.5 to 0 eV": 0.34, "−0.3 to 0 eV": 0.38, "0 to 0.3 eV": 0.42, "0 to 1.5 eV": 0.38}, "shares_at_the_fermi_level_percent": {"In 5p": 65, "In 5s": 11, "Pd 4d": 10, "Au 5d": 4, "the rest": 9}, "states_at_the_fermi_level_per_eV_per_atom_of_its_element": {"Pd 4d": 0.16, "Au 5d": 0.066, "In 5s": 0.09, "In 5p": 0.51}}, "ground_state": {"method": "r²SCAN", "program": "our DFT code", "energy_above_hull_meV_per_atom": 14, "magnetic_order": "none"}, "notes_on_the_results": {"notes": ["Within 1.5 eV of the Fermi level the density of states, per eV and atom and averaged over about 0.1 eV, is highest (0.51) at +0.40 eV. Within 1.5 eV of the Fermi level it is lowest (0.26) at the upper end of that range."]}, "run_times": {"this_property": ["Our DFT code, r²SCAN single point with density of states (4 atoms, 700 k-points, 3,888-point k-mesh for the density of states): 24 s on 4 vCPUs (AMD EPYC)."]}}